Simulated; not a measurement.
{"formula": "Au2Am(SO4)4", "space_group": "C2/m", "property": "magnetic ground state among collinear orders", "method": {"name": "r²SCAN", "program": "dft", "known_error": "On compounds of Ce, Yb and the actinides in our tests, it told rightly whether a magnet has a net moment or is an antiferromagnet in 29 of 41, and gave moments to 30 of 43 that have no magnetic order."}, "notes": ["The moments are spins alone, and a site's is that within a sphere whose radius is about 0.4 of its atom's shortest bond.", "A label such as Au1 counts that element's sites, in the structure's order.", "The values with spin–orbit coupling rest on a further run, with no atom moved and the spins started along c. All the others leave it out.", "Nearly all the compounds of Am from which the hull is built are copies of like elements' compounds, so a missing competing phase is likelier than usual.", "A partly filled 5f shell has several states in r²SCAN, and a calculation can end in one that is up to 0.1 eV per atom above the lowest, with another gap and another ranking of the magnetic orders. In our tests against measurement, r²SCAN bound trivalent americium too weakly, by about 0.8 eV for each Am atom, and tetravalent by 0.4. So it can make americium divalent where it really isn't.", "The moments on americium are the spins alone, without the orbital moment. In trivalent americium, the usual kind, the orbital moment cancels the spin, so americium may really have no moment.", "r²SCAN puts the filled 5f levels of americium too high and the empty ones too low, so the real gap may be much wider than r²SCAN's, as it was by 1.5 to 2 eV in our tests of three dioxides."], "caution": "Some of these results are doubtful; see the notes after them.", "structure": {"cell": {"a": 8.999, "b": 8.978, "c": 8.631, "beta": 108.68}, "sites": [["Au", "2a", 0, 0, 0], ["Au", "2b", 0, 0.5, 0], ["Am", "2c", 0, 0, 0.5], ["S", "8j", 0.1714, 0.2514, 0.2391], ["O", "8j", 0.0255, 0.3499, 0.1782], ["O", "8j", 0.1434, 0.1613, 0.3672], ["O", "8j", 0.1828, 0.1583, 0.1009], ["O", "8j", 0.1884, 0.1566, 0.7048]], "relaxed_in": "r²SCAN", "starting_structure": "a guess, made by putting other elements into another crystal's structure, with its cell estimated from like compounds, by learned potentials and a fit to DFT's volumes"}, "values": {"magnetic_order": "ferromagnetic", "kind_of_order_is_decided_in_this_method": false, "net_moment_μB_per_formula_unit": 7.0, "magnetisation_T": 0.25, "site_moments_μB": {"Au1": 0.5, "Am": 5.59, "O3": 0.07}, "with_spin_orbit": {"sizes_of_spin_moments_μB": {"Au": {"from": 0.01, "to": 0.51}, "Am": 5.41}, "net_spin_moment_μB_per_formula_unit": 6.83}, "without_it_on_the_same_k_points": {"sizes_of_spin_moments_μB": {"Au": {"from": 0.01, "to": 0.5}, "Am": 5.59}, "net_spin_moment_μB_per_formula_unit": 7.0}, "list_of_orders": [{"order": "parallel spins", "energy_meV_per_magnetic_atom": 0}, {"order": "spins opposed in all of the Am–Au1 pairs at 4.32 Å and all of the Au1–Au1 pairs at 6.36 Å", "energy_meV_per_magnetic_atom": 0.2}, {"order": "spins opposed in half of the Am–Au1 pairs at 4.32 Å and none of the Au1–Au1 pairs at 6.36 Å", "energy_meV_per_magnetic_atom": 3.2}]}, "ground_state": {"method": "r²SCAN", "program": "dft", "energy_above_hull_meV_per_atom": 3}, "notes_on_the_results": {"notes": ["By their coarse meshes of k-points, the list's energies can be several meV off.", "The magnetic order is undecided, since the lowest states are too close to rank with confidence. One of them has opposed spins and no net moment, and the values are for another.", "This is the lowest state found from 14 collinear starts. The list's distances and energies, per magnetic atom, are from rougher runs with fewer k-points, on the structure relaxed from parallel spins. With the full k-points, and relaxed only where that promised a gain, the best other state lies 0.2 meV per magnetic atom higher. The list leaves out further states, from +3.4 up. The atoms that count as magnetic here are half of the Au and all of the Am."]}}